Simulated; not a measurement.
{"formula": "Sc8C4N", "space_group": "R-3m", "property": "plasma frequency and Fermi velocity", "method": {"name": "r²SCAN", "program": "The DFT code and BoltzTraP2 26.3.1", "known_error": "In our tests on 28 metals, its plasma frequencies missed the measured ones by 13% in the median and were mostly too high, most of all in the magnets Fe and FeSn, at 1.7 and 2.6 times the measured."}, "notes": ["BoltzTraP2 interpolated the bands from 288 irreducible k-points. The sums over the Fermi surface are at 300 K, without spin–orbit coupling. The plasma frequency is Drude's, unscreened. All electrons are taken to have one mean free path λ, which isn't calculated. Correlations that make electrons heavier are left out.", "These are the figures of the magnetic order that is given, and can change much with that order.", "The remaining notes are on the crystal's structure and ground state.", "r²SCAN can give a metal moments that are too large, or that the real one lacks, and can choose the wrong order."], "caution": "Some of these results are doubtful; see the notes after them.", "structure": {"cell": {"a": 6.624, "c": 16.251}, "sites": [["Sc", "6c", 0, 0, 0.2607], ["Sc", "18h", 0.1608, 0.8392, 0.589], ["C", "3a", 0, 0, 0], ["C", "9e", 0.5, 0, 0], ["N", "3b", 0, 0, 0.5]], "relaxed_in": "r²SCAN", "starting_structure": "a calculated one from the Alexandria database"}, "values": {"plasma_frequency_eV": 1.13, "rms_fermi_velocity_1e5_m_per_s": 2.0, "resistivity_times_mean_free_path_1e-16_ohm_m2": 79.8, "lowest_plasma_frequency_eV": 1.01, "highest_plasma_frequency_eV": 1.19, "resistivity_times_mean_free_path_along_best_axis_1e-16_ohm_m2": 74.2, "resistivity_times_mean_free_path_along_worst_axis_1e-16_ohm_m2": 94.0, "spin_polarisation_of_current_percent": -47}, "ground_state": {"method": "r²SCAN", "program": "dft", "energy_above_hull_meV_per_atom": 36, "magnetic_order": "ferromagnetic"}, "notes_on_the_results": {"notes": ["The plasma frequency is 1.19 eV in the ab plane and 1.01 along c, with a root mean square of 1.13.", "The resistivity times λ is 74.2 × 10⁻¹⁶ Ω m² in the ab plane and 94.0 along c, with a harmonic mean of 79.8.", "The mean plasma frequency is 0.58 eV for the majority spin and 0.97 eV for the minority spin, which add in squares. In these sums the two spins have 0.05 and 0.14 states per eV and atom, with root-mean-square velocities of 2.05 and 1.99 × 10⁵ m/s. With one relaxation time, the current's spin polarisation is 47%, in favour of the minority spin.", "In this method it has few carriers, whose number rests on a slight overlap of the bands, so these figures are only rough."]}, "run_times": {"this_property": ["r²SCAN single point with band energies, 5 runs (13 atoms, 432 k-points, spin-polarised): from 15 s (bands at 44 k-points) to 41 s (bands at 320 k-points) on 16 vCPUs (AMD EPYC), summing to 2.2 min.", "BoltzTraP2, band interpolation and Boltzmann transport, 3 runs (13 atoms, 11 bands): from 3 s (44 irreducible k-points) to 4 s (288 irreducible k-points) on 4 vCPUs (Intel Xeon), summing to 10 s.", "Together these used 36 vCPU-minutes."]}}